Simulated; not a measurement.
{"formula": "Ti6MoIn", "space_group": "R-3m", "property": "magnetic ground state among collinear orders", "method": {"name": "r²SCAN", "program": "dft", "known_error": "On metals with no moment on V to Ni or in an f shell in our tests, it told rightly whether a magnet has a net moment or is an antiferromagnet in 4 of 7, gave moments to 7 of 18 that have no magnetic order, and made weak magnets' moments several times too large. Its competing phases and elements may have used any of our builds. Put on one zero, their energies agreed within 0.13 meV per atom in nine of ten, but about one magnetic run in fifty ended in another state."}, "notes": ["The moments are spins alone, and a site's is that within a sphere whose radius is about 0.4 of its atom's shortest bond.", "A label such as Ti1 counts that element's sites, in the structure's order.", "r²SCAN can give a metal moments that are too large, or that the real one lacks, and can choose the wrong order."], "caution": "Some of these results are doubtful; see the notes after them.", "values": {"magnetic_order": "antiferromagnetic", "kind_of_order_is_decided_in_this_method": true, "net_moment_μB_per_formula_unit": 0.0, "site_moments_μB": {"Ti1": [0.94, -0.94], "Ti2": [1.27, -1.27], "Ti3": [0.17, -0.17], "In": [0.08, -0.08]}, "list_of_orders": [{"order": "the ground state's order (spins opposed in none of the Ti1–Ti2 pairs at 2.78 Å, none at 2.96 Å and all of the Ti2–Ti2 pairs at 4.73 Å)", "energy_meV_per_magnetic_atom": -10.3}, {"order": "parallel spins", "energy_meV_per_magnetic_atom": 0}, {"order": "spins opposed in none of the Ti1–Ti2 pairs at 2.78 Å, all at 2.96 Å and none of the Ti2–Ti2 pairs at 4.73 Å", "energy_meV_per_magnetic_atom": 34}]}, "structure": {"cell": {"a": 4.652, "c": 22.607}, "sites": [["Ti", "6c", 0, 0, 0.1156], ["Ti", "6c", 0, 0, 0.2475], ["Ti", "6c", 0, 0, 0.3669], ["Mo", "3a", 0, 0, 0], ["In", "3b", 0, 0, 0.5]], "relaxed_in": "r²SCAN", "starting_structure": "a calculated one from the Alexandria database"}, "ground_state": {"method": "r²SCAN", "program": "dft", "energy_above_hull_meV_per_atom": 23}, "notes_on_the_results": {"notes": ["By their coarse meshes of k-points, the list's energies can be several meV off.", "Spins are parallel out to 4.65 Å, and opposed in all of the Ti2–Ti2 pairs at 4.72 Å and in all of the Ti1–Ti1 pairs at 5.23 Å. That leaves out the Ti atoms with smaller moments.", "This is the lowest state found from 20 collinear starts. The list's distances and energies, per magnetic atom, are from rougher runs with fewer k-points, on the structure relaxed from parallel spins. With the two compared states relaxed and with the full k-points, this state lies 10.7 meV per magnetic atom below parallel spins. The list leaves out further states, from +37 up. The atoms that count as magnetic here are 2/3 of the Ti."]}}